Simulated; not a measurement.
{"formula": "BaSr2BiO6", "space_group": "P2_1/c", "property": "orbital make-up of the electronic states", "method": {"name": "r²SCAN, with Löwdin's projections of the states", "program": "our DFT code", "known_error": "In our tests on 61 crystals, our DFT code and VASP agreed within 0.05 eV on a centre and 1 point on a share nine times in ten, but another choice of orbitals often changes a share by 10 to 60% of itself, and typically moves a centre by 0.1 eV, or by 0.3 for an early metal's d and 0.7 for a metal's p."}, "notes": ["Our DFT code projects the states on free atoms' orbitals, made orthogonal by Löwdin's method, and our own script averages over energy, so counts and shares are approximate.", "A shell's centre is the mean energy of the middle 80% of its filled states, over all its element's atoms, and its marks are the means around their 10% and 90% points. Its count includes its share of the bonds, so a formally empty shell has one too.", "What a shell has below the lowest energy that is counted, as in the 2s bands of N, O and F, is left out, so its count can be short.", "Energies are from the Fermi level, and states are counted down to −12 eV, or −17 for Ba 5p and Bi 6s. A shell may have gaps between its marks, so its centre is a mean and needn't be a level. Weight in a distant band can pull a mark far out, and the centre too.", "Densities of states are of both spins, and are converged to about 5%, except beside narrow peaks and in dips. Those at the Fermi level are averaged over about 0.1 eV, so beside a steep edge they take in its tail.", "The rest of the states lies in shells that aren't named, such as most elements' outer s, or in no orbital, as between the atoms. Most metals' empty p shells aren't projected on, so their neighbours' counts and shares take in part of that weight.", "The empty d shells of Ba and Sr are projected on for the shares, and not for the counts.", "The d shells of Ba and Sr are wide enough to take in part of the neighbours' states, so their weight at the Fermi level can be too high.", "These states are calculated without spin–orbit coupling, which would split Ba 5p and Bi 6p.", "The remaining notes are on the crystal's structure and ground state.", "r²SCAN can give a metal moments that are too large, or that the real one lacks, and can choose the wrong order."], "caution": "The crystal's structure or ground state is in some doubt; see the notes after the results.", "structure": {"cell": {"a": 6.066, "b": 6.472, "c": 10.509, "beta": 124.1}, "sites": [["Ba", "2a", 0, 0, 0], ["Sr", "4e", 0.2163, 0.0477, 0.7302], ["Bi", "2d", 0.5, 0, 0.5], ["O", "4e", 0.174, 0.1662, 0.4613], ["O", "4e", 0.2402, 0.738, 0.4033], ["O", "4e", 0.4138, 0.0927, 0.2842]], "relaxed_in": "r²SCAN", "starting_structure": "a calculated one from the Alexandria database"}, "values": {"filled_shells": {"Ba 5p": {"electrons_per_atom": 5.9, "centre_eV": -10.32, "lower_mark_eV": -10.5, "upper_mark_eV": -8.8}, "Bi 6s": {"electrons_per_atom": 1.0, "centre_eV": -7.79, "lower_mark_eV": -9.6, "upper_mark_eV": -7.6}, "Bi 6p": {"electrons_per_atom": 1.1, "centre_eV": -3.23, "lower_mark_eV": -3.5, "upper_mark_eV": -2.8}, "O 2p": {"electrons_per_atom": 5.1, "centre_eV": -1.3, "lower_mark_eV": -3.5, "upper_mark_eV": -0.4}}, "states_at_the_fermi_level_per_eV_per_atom": 0.28, "mean_states_per_eV_per_atom_in_ranges_from_the_fermi_level": {"−1.5 to 0 eV": 1.42, "−0.3 to 0 eV": 0.78, "0 to 0.3 eV": 0.33, "0 to 1.5 eV": 0.067}, "shares_at_the_fermi_level_percent": {"O 2p": 93, "Sr 4d": 2, "Ba 5d": 1, "the rest": 4}, "states_at_the_fermi_level_per_eV_per_atom_of_its_element": {"Ba 5d": 0.025, "Sr 4d": 0.021, "Bi 6s": 0.002, "Bi 6p": 0.002, "O 2p": 0.43}}, "ground_state": {"method": "r²SCAN", "program": "our DFT code", "energy_above_hull_meV_per_atom": 123, "magnetic_order": "ferromagnetic", "kind_of_order_is_decided_in_this_method": false}, "notes_on_the_results": {"notes": ["Within 1.5 eV of the Fermi level the density of states, per eV and atom and averaged over about 0.1 eV, is highest (1.97) at −0.75 eV. It stays above half of that from −1.63 to −0.18 eV, which reaches beyond those 1.5 eV. Within 1.5 eV of the Fermi level it is lowest (0.000) at the upper end of that range.", "The remaining notes are on the crystal's structure and ground state.", "The magnetic order is undecided, since the lowest states are too close to rank with confidence.", "The crystal's carriers and moments are those of holes in its anions' p bands. A functional without exact exchange spreads such holes too far, and so can a hybrid on the same symmetric structure. A real crystal would probably trap them, on single anions or in bonds between two, and not be a magnetic metal."]}, "run_times": {"this_property": ["Our DFT code, r²SCAN single point with density of states, 2 runs (20 atoms, 144 k-points, 880-point k-mesh for the density of states, spin-polarised): 84 s to 3.2 min each on 16 vCPUs.", "Of these, the runs added for the analysis of the shells (methods run: r²SCAN) used 51 vCPU-minutes.", "Of these, the runs added for the analysis of the Fermi level (methods run: r²SCAN) used 22 vCPU-minutes.", "A calculation may also rest on runs that weren't added for it."]}}